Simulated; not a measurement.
{"formula": "BaWO4", "space_group": "I4_1/a", "property": "dielectric response", "method": {"name": "r²SCAN perturbation theory, at 0 K", "program": "dft", "known_error": "In our tests against measurements, in r²SCAN, electronic permittivities under 5, in transition metals' compounds, were typically 10% off (4 crystals), and static ones under 20 were 4% off (85, mostly measured at room temperature)."}, "notes": ["The indices and the reflectance, at normal incidence, hold well below the gap and above the vibrations, and the polarisability is by Clausius and Mossotti's relation.", "Tensors have x along a and y in the plane of a and b, and a Born tensor is that of the atom at its site's listed position, with a row for each direction of the field.", "The listed frequencies are harmonic, at Γ and transverse, with each degenerate set given once. Stability away from Γ wasn't calculated.", "The values leave out spin–orbit coupling.", "The remaining notes are on the crystal's structure and ground state.", "In a wide-gap oxide of Ti, V, Nb, Ta, Mo or W, the gap in r²SCAN is typically 0 to 15% below the measured edge of absorption, by our tests."], "structure": {"origin_choice": 2, "cell": {"a": 5.644, "c": 12.683}, "sites": [["Ba", "4a", 0, 0.25, 0.125], ["W", "4b", 0, 0.25, 0.625], ["O", "16f", 0.125, 0.0197, 0.7036]], "relaxed_in": "r²SCAN", "starting_structure": "a calculated one from the Materials Project"}, "values": {"static_permittivity": 8.68, "electronic_permittivity": 3.27, "ionic_permittivity": 5.42, "refractive_index": 1.81, "principal_refractive_indices": [1.807, 1.807, 1.807], "birefringence": 0.0, "reflectance_below_the_gap": 0.083, "electronic_polarisability_Å3_per_formula_unit": 10.4, "static_permittivity_tensor": [[9.23, 0, 0], [0, 9.23, 0], [0, 0, 7.6]], "electronic_permittivity_tensor": [[3.27, 0, 0], [0, 3.27, 0], [0, 0, 3.27]], "born_charges_e": [{"site": "Ba", "mean": 2.99, "tensor": [[3.02, -0.1, 0], [0.1, 3.02, 0], [0, 0, 2.95]]}, {"site": "W", "mean": 4.02, "tensor": [[3.98, 0.12, 0], [-0.12, 3.98, 0], [0, 0, 4.11]]}, {"site": "O", "mean": -1.75, "tensor": [[-1.38, 0.71, -0.43], [0.72, -2.12, 0.89], [-0.38, 0.92, -1.77]]}], "infrared_active_frequencies_cm-1": [102, 115, 134, 268, 302, 378, 806, 811], "permittivity_that_each_adds": [2.6, 0.87, 0.52, 0.29, 0.37, 0.05, 0.23, 0.49], "other_optical_frequencies_cm-1": [62, 78, 101, 131, 156, 194, 206, 328, 331, 348, 352, 385, 800, 833, 937, 938], "highest_polar_longitudinal_frequency_cm-1": 901}, "measured": ["The measured highest Raman-active phonon that isn't an LO mode is 926 cm⁻¹, the highest Raman-active mode, at room temperature, by Raman scattering, on a single crystal (Manjón et al., arXiv:cond-mat/0605647, 2006).", "The measured static permittivity is 8.4, by microwave dielectric measurement, on a dense ceramic (Cheng et al., Journal of Alloys and Compounds, 2013).", "A measured frequency includes anharmonicity, which a harmonic one leaves out, and a mode that the measurement doesn't see can lie higher.", "A static permittivity can change greatly with temperature where a phonon is soft.", "Measured: highest zone-centre phonon 926 cm⁻¹ (scheelite, single crystal, 300 K, Raman scattering).", "Measured: highest zone-centre phonon 925 cm⁻¹ (spontaneous Raman).", "Measured: refractive index 1.84.", "Measured: refractive index 1.84 (tetragonal, at 1064 nm).", "Measured: static permittivity 8.1 (scheelite, ceramic, at microwave frequency)."], "ground_state": {"method": "r²SCAN", "program": "dft", "energy_above_hull_meV_per_atom": 0, "magnetic_order": "none"}, "notes_on_the_results": {"notes": ["Of the 5.42 that the ions add to the mean permittivity, 2.60 comes from the vibration at 102 cm⁻¹ (kinetic energy 50% O, 39% Ba and 11% W), 0.87 from that at 115 cm⁻¹ (63% Ba and 31% W) and 0.52 from that at 134 cm⁻¹ (58% O, 25% Ba and 17% W). The polar vibrations' mean frequency, weighted by what each adds and taken over inverse squares, is 124 cm⁻¹.", "The lowest optical vibration's kinetic energy is 73% W, 15% O and 12% Ba, and the highest one's 100% O.", "The structure's symmetry forbids piezoelectricity.", "The remaining notes are on the crystal's structure and ground state.", "The crystal's relaxation began in space group C2/c with 12 atoms in the primitive cell, and ended within 0.03 Å of the higher symmetry of space group I4_1/a."]}, "run_times": {"this_property": ["r²SCAN DFPT Γ-point phonons, permittivity and Born charges with their ground state (12 atoms, 45 k-points): 1.7 min on 16 vCPUs (AMD EPYC)."]}}